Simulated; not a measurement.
{"material": "Au2TiAl", "space_group": "Fm-3m (225)", "method": "Plane-wave PAW DFT in our DFT code, on a perfect, fully ordered crystal, which may really be disordered, or stable only at another pressure or temperature. The main method, r²SCAN, relaxed it at 0 K within its space group, and searched its primitive cell for a lower electronic or magnetic state. Its Fermi surface is in r²SCAN, PBEsol, LAK (the meta-GGA of Lebeda, Aschebrock and Kümmel), HSE06 and r²SCAN with spin–orbit coupling, all from that structure and any moments, with no further search. Spin–orbit coupling is left out unless it's named. The interpolated bands were cut into sheets at a row of energies, for a thermal mean at 295 K, and Chambers's formula was summed over the electrons' semiclassical orbits on them, without magnetic breakdown. Except in any section on phonons, the scattering isn't calculated. Every state is assumed to have either the same mean free path λ or the same relaxation time, whose size then cancels from the weak-field Hall coefficient.", "definitions": "The Hall tensor R is that of E = (R B) × J, and is negative for electrons. Its mean is a third of its trace. The Hall density is 1/|eR|, from that mean, and counts the carriers only for a single round pocket. ρλ is the resistivity times an equal path, and its mean is that of the mean conductivity. The Hall mobility is the size of the mean R over the mean resistivity, so in an anisotropic metal it mixes directions. It's left out where the anisotropy is extreme, or puts it above the mobility for every choice of axes. The ballistic conductance is per area of the named plane. x lies along a, y in the plane of a and b, and z at right angles to both.", "tests": "Our tests, as shares of a Hall tensor's largest component (or of 0.5e-10 m³/C, if that is more), for assumed scattering: in the main method, finer meshes and sheets moved about 4,000 metals' tensors at 0 K by a median 0.3%, about one in 100 by over 10%, and the worst by 56%. Our own sum over the triangles stands in for the orbits where the usual sheets failed, where ρλ differs over tenfold between directions, or where the tensors at 0 and 295 K lie very far apart. In PBEsol, VASP with BoltzTraP2 repeated 131 cells of up to 8 atoms within a median 2.5% for equal paths and 5% for equal times, though a tenth were over about 20% off, and the worst 73%. The finer settings moved the mean transverse magnetoresistance at 100 T nm by a median 0.3% of itself and up to 20%, where it's over 0.001%. HSE06's k-mesh is twice as coarse as the others', and neither it nor the phonons' meshes were tested.", "lab_check": "Our Hall coefficients missed their lab check, which was fixed beforehand for equal paths. In 15 nonmagnetic compounds at room temperature, two of them silicides and none an aluminide, the main method's differed from the measured ones by a median 59%, with one sign wrong, and 5 of 14 elements' signs were wrong too. For equal times the compounds' differed by 57%, with no sign wrong. With the phonons' own scattering they differed by 39%, with no sign wrong, in the 14 that gave a value. Most of the measurements are of films or were read off figures, and three doubtful ones were left out. Other studies of three of our worst misses, which we looked for only afterwards, differ from those used by up to tenfold and lie nearer to ours, so these figures may overstate our errors up to twofold.", "series": ["Crystals in Fm-3m with 1 Al, 2 Au and 1 X in the primitive cell: Hall coefficients", "Crystals in Fm-3m with 1 Al, 1 Ti and 2 X in the primitive cell: Hall coefficients"], "doubts": ["Some of these results are doubtful; see the notes after them."], "with_the_phonons'_scattering": {"method": "The linearised Boltzmann equation was solved at 295 K, at each functional's own 0 K lattice and without spin–orbit coupling, with harmonic phonons and their couplings from density-functional perturbation theory. It leaves out thermal expansion, anharmonicity, defects and all other scattering. The mean free path is ρλ over the resistivity, averaged over three axes.", "by_method": {"RPBE": {"Hall_coefficient_1e-10_m3_C": -4.25, "resistivity_uohm_cm": 51.4, "mean_free_path_nm": 2.57, "Hall_mobility_cm2_V_s": 8.3, "cell_lengths_A": [6.508, 6.508, 6.508]}}, "no_result": {"r²SCAN": "Its harmonic phonons have imaginary modes, of up to 2.5i meV, beside which the scattering has no converged value.", "PBEsol": "Its harmonic phonons have imaginary modes, of up to 3.3i meV, beside which the scattering has no converged value."}, "the_resistivity's_lab_check": "This method missed its lab check. At room temperature the main method differed from the measured phonon-limited resistivities of 10 compounds by a factor of 1.6 on average (7 too low). Studies of one compound can differ by 70%. It differed from 16 less certain values, most of which include defects' resistance, by a factor of 1.9 on average (15 too low)."}, "Hall_coefficient_at_295_K_for_assumed_scattering_1e-10_m3_C": {"r²SCAN": {"equal_mean_free_paths": -3.85, "equal_relaxation_times": -3.94}, "PBEsol": {"equal_mean_free_paths": -4.22, "equal_relaxation_times": -3.81}, "LAK": {"equal_mean_free_paths": -3.86, "equal_relaxation_times": -3.94}, "HSE06": {"equal_mean_free_paths": -3.96, "equal_relaxation_times": -4.03}, "r²SCAN with spin–orbit coupling": {"equal_mean_free_paths": -3.88, "equal_relaxation_times": -3.93}}, "its_mean_for_equal_paths": {"sign": "All 5 methods with a value have it negative, though they share that assumption.", "range_across_methods_1e-10_m3_C": 0.37, "as_percent_of_their_mean_size": 9.4}, "from_that_mean": {"r²SCAN": {"sign": "as of electrons", "Hall_density_1e22_per_cm3": 1.62, "Hall_density_per_atom": 0.267, "Hall_mobility_for_each_nm_of_path_cm2_V_s": 2.88}, "PBEsol": {"sign": "as of electrons", "Hall_density_1e22_per_cm3": 1.48, "Hall_density_per_atom": 0.244, "Hall_mobility_for_each_nm_of_path_cm2_V_s": 3.42}, "LAK": {"sign": "as of electrons", "Hall_density_1e22_per_cm3": 1.62, "Hall_density_per_atom": 0.267, "Hall_mobility_for_each_nm_of_path_cm2_V_s": 2.88}, "HSE06": {"sign": "as of electrons", "Hall_density_1e22_per_cm3": 1.57, "Hall_density_per_atom": 0.259, "Hall_mobility_for_each_nm_of_path_cm2_V_s": 2.95}, "r²SCAN with spin–orbit coupling": {"sign": "as of electrons", "Hall_density_1e22_per_cm3": 1.61, "Hall_density_per_atom": 0.265, "Hall_mobility_for_each_nm_of_path_cm2_V_s": 2.86}}, "by_band_in_r²SCAN_for_equal_paths": {"about": "The bands near the Fermi level, upwards in energy, but for those with next to no part. Two that a screw axis sticks together on a face of the zone count as one.", "bands": [{"percent_of_the_conductivity": 0.2, "part_of_the_mean_Hall_coefficient_1e-10_m3_C": 0.216}, {"percent_of_the_conductivity": 99.3, "part_of_the_mean_Hall_coefficient_1e-10_m3_C": -3.95}, {"percent_of_the_conductivity": 0.5, "part_of_the_mean_Hall_coefficient_1e-10_m3_C": -0.117}]}, "magnetoresistance": {"about": "The rise of the resistivity in a field, in % and to no finer than 0.001, for equal paths. It depends only on the field times the path. A mean is over fields and currents along x, y and z. These values have no lab check.", "transverse_mean": {"r²SCAN": {"100 T nm": 0.47, "1000 T nm": 7.5}, "PBEsol": {"100 T nm": 0.44, "1000 T nm": 9.1}, "LAK": {"100 T nm": 0.45, "1000 T nm": 7.1}, "HSE06": {"100 T nm": 0.4, "1000 T nm": 6.6}, "r²SCAN with spin–orbit coupling": {"100 T nm": 0.31, "1000 T nm": 6.2}}, "longitudinal_mean": {"r²SCAN": {"100 T nm": 0.36, "1000 T nm": 6.4}, "PBEsol": {"100 T nm": 0.34, "1000 T nm": 6.3}, "LAK": {"100 T nm": 0.36, "1000 T nm": 6.1}, "HSE06": {"100 T nm": 0.36, "1000 T nm": 6.3}, "r²SCAN with spin–orbit coupling": {"100 T nm": 0.19, "1000 T nm": 4.8}}}, "Fermi_surface": {"r²SCAN": {"rho_lambda_1e-16_ohm_m2": 13.4, "mean_speed_1e5_m_s": 5.83, "ballistic_conductance_1e15_S_m2": {"(001)": 0.536, "(110)": 0.554, "(111)": 0.59}}, "PBEsol": {"rho_lambda_1e-16_ohm_m2": 12.4, "mean_speed_1e5_m_s": 5.26, "ballistic_conductance_1e15_S_m2": {"(001)": 0.582, "(110)": 0.602, "(111)": 0.635}}, "LAK": {"rho_lambda_1e-16_ohm_m2": 13.4, "mean_speed_1e5_m_s": 6.05, "ballistic_conductance_1e15_S_m2": {"(001)": 0.535, "(110)": 0.552, "(111)": 0.588}}, "HSE06": {"rho_lambda_1e-16_ohm_m2": 13.5, "mean_speed_1e5_m_s": 7.25, "ballistic_conductance_1e15_S_m2": {"(001)": 0.527, "(110)": 0.547, "(111)": 0.589}}, "r²SCAN with spin–orbit coupling": {"rho_lambda_1e-16_ohm_m2": 13.6, "mean_speed_1e5_m_s": 5.8, "ballistic_conductance_1e15_S_m2": {"(001)": 0.528, "(110)": 0.545, "(111)": 0.582}}}, "at_0_K": {"Hall_coefficient_1e-10_m3_C": {"r²SCAN": {"equal_mean_free_paths": -4.31, "equal_relaxation_times": -4.09}}, "largest_change_of_a_component_with_finer_meshes_and_sheets_in_r²SCAN": {"equal_mean_free_paths": {"1e-10_m3_C": 0.005, "percent_of_the_largest_component": 0.1}, "equal_relaxation_times": {"1e-10_m3_C": 0.002, "percent_of_the_largest_component": 0.1}}}, "copper_calculated_likewise": {"Hall_coefficient_at_295_K_1e-10_m3_C": {"with_the_phonons'_scattering": {"r²SCAN": -0.399, "PBEsol": -0.389, "RPBE": -0.477}, "equal_mean_free_paths": {"r²SCAN": -0.357, "PBEsol": -0.358, "LAK": -0.35, "HSE06": -0.375}, "equal_relaxation_times": {"r²SCAN": -0.452, "PBEsol": -0.453, "LAK": -0.444, "HSE06": -0.472}}, "transverse_magnetoresistance_at_100_T_nm_percent": {"r²SCAN": 0.027, "PBEsol": 0.027, "LAK": 0.027, "HSE06": 0.028}}, "structure_in_r²SCAN": {"conventional_cell": {"lengths_A": [6.4121, 6.4121, 6.4121], "angles_deg": [90.0, 90.0, 90.0]}, "primitive_vectors_A": [[0.0, 3.2061, 3.2061], [3.2061, 0.0, 3.2061], [3.2061, 3.2061, 0.0]], "fractional_sites": [["Ti", 0.5, 0.5, 0.5], ["Al", 0.0, 0.0, 0.0], ["Au", 0.75, 0.75, 0.75], ["Au", 0.25, 0.25, 0.25]]}, "notes_on_the_results": {"doubts": ["In HSE06 the program warned of a possible lower state, with a gap or unpaired spins, though true metals can get that warning too. None was searched for.", "Its lattice has imaginary harmonic phonons at 295 K in r²SCAN and PBEsol, of up to 3.3i meV. Whether the real crystal keeps this structure wasn't calculated."]}, "run_times": ["r²SCAN relaxation of the crystal, with a search for lower electronic states, in our DFT code (4 atoms): 152 s on 32 vCPUs (AMD EPYC).", "r²SCAN Fermi sheets at 295 K, with their orbits in a magnetic field, in our DFT code (4 atoms): 203 s on 16 vCPUs (AMD EPYC).", "r²SCAN Fermi sheets at 0 K, with their orbits in a magnetic field, in our DFT code, 2 runs (4 atoms): 12 to 18 s each on 16 vCPUs (AMD EPYC 9755, Intel Xeon).", "PBEsol Fermi sheets at 295 K, with their orbits in a magnetic field, in our DFT code (4 atoms): 130 s on 16 vCPUs (AMD EPYC 9755).", "LAK Fermi sheets at 295 K, with their orbits in a magnetic field, in our DFT code (4 atoms): 200 s on 16 vCPUs (Intel Xeon).", "HSE06 Fermi sheets at 295 K, with their orbits in a magnetic field, in our DFT code (4 atoms): 140 s on 16 vCPUs (AMD EPYC).", "r²SCAN with spin–orbit coupling Fermi sheets at 295 K, with their orbits in a magnetic field, in our DFT code (4 atoms): 136 s on 16 vCPUs (AMD EPYC).", "r²SCAN phonons and their Hall coefficient, in our DFT code (4 atoms): 279 s on 32 vCPUs (Intel Xeon).", "PBEsol relaxation of the crystal, with a search for lower electronic states, in our DFT code (4 atoms): 25 s on 32 vCPUs (AMD EPYC).", "PBEsol phonons and their Hall coefficient, in our DFT code (4 atoms): 139 s on 32 vCPUs (AMD EPYC).", "RPBE relaxation of the crystal, with a search for lower electronic states, in our DFT code (4 atoms): 29 s on 32 vCPUs (AMD EPYC).", "RPBE phonons and their Hall coefficient, in our DFT code (4 atoms): 288 s on 32 vCPUs (AMD EPYC 9755)."]}